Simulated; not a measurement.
{"material": "InP₃ on SiGe(001)", "family": "metallic compounds on silicon and germanium", "design": {"semiconductor": "SiGe", "face": "(001)", "contact": "InP3"}, "name": "InP₃ on SiGe(001)", "semiconductor": "SiGe", "semiconductor_face": "(001)", "contact": "InP3", "contact_structure": "relaxed from COD 1536650", "contact_space_group": "R-3m", "spin": "none, so any magnetic order is left out", "terminating_element": null, "segregated_element": null, "method": "Periodic cells of alternating semiconductor and contact, each with two interfaces and its own orientation of the contact, which takes the strain. The learned potential PET-MAD chose each cell's endings and arrangement. Our DFT code then relaxed all but the semiconductor's middle in r²SCAN (PAW, 480 eV). A barrier joins r²SCAN's Fermi level to the bulk's HSE06 band edges through the electrostatic potential in that middle, with spin–orbit coupling in the valence edge. It and the interface energy are means of the cell's two interfaces. The interface energy is against the bulk semiconductor and the strained contact, whose strain energy is the learned potential's, at the chemical potentials given, which are in the middle of any range that is left free, and against the pure element for any added atoms. That with no reservoir has each cell at the potentials that favour it least, of those that the two crystals allow. A relaxation has settled once its forces are under 0.12 eV/Å and the next step promises under 0.03 eV, or once they are under 0.35 eV/Å and two steps have gained under 0.03 eV.", "check_against_measurements": {"summary": "This method failed its comparison with measurements on such contacts. Against published barriers of 12 compound contacts on Si and Ge, half of them sputtered nitrides and most with one reading, it was 0.30 eV off (root mean square). The difference between two contacts was 0.36 eV off, which is worse than the 0.26 eV of predicting none, and had the right sign in only 7 of 18 pairs that differ by 0.2 eV or more. Three of the nitrides, including the worst miss, had an amorphous layer at the interface, which the calculation lacks, but it fails without them too. SiGe and interface energies are unchecked. So these values are this method's, and aren't known to be a real contact's.", "properties": {}}, "notes": ["with one cell, the barrier is that of the arrangement found, and another search could give a different one", "every interface is clean and at 0 K; the search lets the outer 3 to 4 Å of each crystal mix, which for a reactive metal can take up most or all of the contact, as that may be only 11 Å thick", "the search is short and can miss the lowest arrangement, and the barriers have no image lowering or band bending", "the k-mesh is shifted to leave out the zone's centre, so states at a band's very edge aren't sampled; a negative barrier means that the Fermi level lies in the band, and its size is rough", "VASP supplied the band edges' small steps from the k-mesh to the true extrema, and the spin–orbit shift", "SiGe is an ordered crystal, which stands for the alloy with equal parts"], "caution": "Some of these results are doubtful; see the notes after them.", "electron_barrier_eV": 1.04, "hole_barrier_eV": -0.0, "hse06_band_gap_eV": 1.03, "interface_energy_J_per_m2": 0.41, "interface_energy_with_no_reservoir_J_per_m2": 0.41, "values_are": "means over the cells", "cells_without_a_result": 0, "barrier_standard_error_eV": 0.14, "barrier_standard_error_is": "from the 0.14 eV by which such a contact's cells usually scatter", "chemical_potentials_against_the_elements_eV": {"Si": 0.01, "Ge": 0.01, "In": -0.3, "P": -0.09}, "cells": [{"contact_face": "(10-11)", "contact_strains_percent": [4.8, -1.9], "area_angstrom2": 61.5, "formula": "Ge40In12P36Si40", "electron_barrier_eV": 1.04, "hole_barrier_eV": -0.0, "interface_energy_J_per_m2": 0.41, "k_mesh": [4, 4, 1], "largest_force_eV_per_angstrom": 0.095, "relaxation_settled": true, "thickest_mixed_layer_angstrom": 0.0, "contact_atoms": 48, "contact_atoms_over_3.6_angstrom_from_the_semiconductors": 32, "structure_from_the_learned_potential": {"lattice_angstrom": [[7.841, 0.0, 0.0], [0.0, 7.841, 0.0], [-3.915, 3.902, 44.88]], "species": ["P", "P", "P", "P", "P", "P", "In", "In", "In", "In", "P", "P", "P", "P", "P", "P", "Ge", "Ge", "Ge", "Ge", "Si", "Si", "Si", "Si", "Ge", "Ge", "Ge", "Ge", "Si", "Si", "Si", "Si", "Ge", "Ge", "Ge", "Ge", "Si", "Si", "Si", "Si", "Ge", "Ge", "Ge", "Ge", "Si", "Si", "Si", "Si", "Ge", "Ge", "Ge", "Ge", "Si", "Si", "Si", "Si", "Ge", "Ge", "Ge", "Ge", "Si", "Si", "Si", "Si", "Ge", "Ge", "Ge", "Ge", "Si", "Si", "Si", "Si", "Ge", "Ge", "Ge", "Ge", "Si", "Si", "Si", "Si", "Ge", "Ge", "Ge", "Ge", "Si", "Si", "Si", "Si", "Ge", "Ge", "Ge", "Ge", "Si", "Si", "Si", "Si", "P", "P", "P", "P", "P", "P", "In", "In", "In", "In", "P", "P", "P", "P", "P", "P", "In", "In", "P", "P", "P", "P", "P", "P", "P", "P", "P", "P", "P", "P", "In", "In"], "cartesian_positions_angstrom": [[1.706, 7.058, -18.69], [5.627, 3.137, -18.69], [2.205, 3.126, -18.689], [6.126, 7.046, -18.69], [0.002, 5.647, -18.505], [3.922, 1.727, -18.505], [3.906, 5.45, -18.266], [7.826, 1.53, -18.266], [-0.027, 5.367, -15.915], [3.894, 1.447, -15.915], [3.857, 5.307, -15.598], [7.778, 1.387, -15.597], [2.207, 3.825, -15.392], [6.127, 7.746, -15.392], [5.582, 3.938, -15.289], [1.662, 7.858, -15.289], [2.003, 3.265, -13.113], [5.924, 7.186, -13.113], [5.85, 4.592, -13.063], [1.929, 0.671, -13.063], [0.014, 3.922, -11.878], [3.934, 7.842, -11.878], [3.914, 3.931, -11.789], [7.834, 7.851, -11.789], [4.007, 1.948, -10.423], [0.086, 5.868, -10.423], [7.757, 1.987, -10.417], [3.837, 5.908, -10.418], [1.962, 1.963, -9.092], [5.882, 5.884, -9.092], [1.959, 5.89, -8.962], [5.88, 1.97, -8.962], [5.887, 7.818, -7.637], [1.966, 3.897, -7.637], [5.876, 3.954, -7.631], [1.955, 0.034, -7.631], [3.919, 3.922, -6.24], [3.922, 0.001, -6.247], [0.001, 3.922, -6.247], [-0.002, 0.001, -6.24], [3.921, 5.881, -4.852], [3.921, 1.96, -4.852], [0.0, 5.881, -4.852], [0.0, 1.96, -4.852], [5.881, 1.96, -3.465], [5.881, 5.881, -3.465], [1.96, 1.96, -3.465], [1.96, 5.881, -3.465], [5.881, 3.921, -2.079], [5.881, 0.0, -2.079], [1.96, 3.921, -2.079], [1.96, 0.0, -2.079], [0.0, 0.0, -0.693], [0.0, 3.921, -0.693], [3.921, 0.0, -0.693], [3.921, 3.921, -0.693], [0.0, 1.96, 0.693], [0.0, 5.881, 0.693], [3.921, 1.96, 0.693], [3.921, 5.881, 0.693], [1.96, 5.881, 2.079], [1.96, 1.96, 2.079], [5.881, 5.881, 2.079], [5.881, 1.96, 2.079], [1.96, 0.0, 3.465], [1.96, 3.921, 3.465], [5.881, 0.0, 3.465], [5.881, 3.921, 3.465], [3.921, 3.921, 4.852], [3.921, 0.0, 4.852], [7.841, 3.921, 4.852], [7.841, 0.0, 4.852], [3.922, 5.88, 6.246], [3.92, 1.959, 6.239], [7.84, 5.879, 6.239], [7.842, 1.959, 6.246], [1.954, 5.841, 7.633], [5.875, 1.92, 7.633], [5.885, 5.911, 7.638], [1.964, 1.99, 7.638], [1.958, 7.832, 8.95], [5.879, 3.911, 8.95], [1.961, 3.917, 9.097], [5.882, 7.838, 9.097], [3.827, 7.815, 10.422], [7.748, 3.894, 10.422], [4.012, 3.933, 10.43], [0.091, 0.012, 10.43], [-0.005, 5.869, 11.786], [3.915, 1.948, 11.786], [3.93, 5.88, 11.874], [0.01, 1.96, 11.874], [1.926, 5.154, 13.055], [5.846, 1.234, 13.056], [5.926, 6.597, 13.095], [2.006, 2.676, 13.096], [1.686, 5.864, 15.182], [5.607, 1.944, 15.182], [2.22, 2.071, 15.28], [6.141, 5.992, 15.28], [7.79, 4.496, 15.477], [3.87, 0.575, 15.478], [-0.004, 0.509, 15.801], [3.917, 4.43, 15.801], [3.919, 0.442, 18.151], [-0.002, 4.363, 18.15], [3.934, 4.168, 18.394], [0.014, 0.248, 18.394], [6.139, 6.686, 18.576], [2.218, 2.766, 18.575], [1.714, 6.679, 18.583], [5.635, 2.759, 18.583], [3.927, 4.99, 21.147], [0.006, 1.069, 21.147], [3.922, 1.173, 20.977], [0.001, 5.094, 20.976], [2.233, 2.606, 20.775], [6.153, 6.526, 20.776], [5.62, 2.597, 20.777], [1.699, 6.517, 20.778], [2.226, 3.268, 23.99], [6.147, 7.189, 23.991], [5.613, 3.28, 23.994], [1.692, 7.2, 23.994], [3.917, 4.701, 23.794], [-0.003, 0.781, 23.793], [3.922, 0.888, 23.628], [0.001, 4.809, 23.627]]}, "structure_relaxed_in_r2scan": {"lattice_angstrom": [[7.841, 0.0, 0.0], [0.0, 7.841, 0.0], [-3.905, 3.898, 44.923]], "species": ["P", "P", "P", "P", "P", "P", "In", "In", "In", "In", "P", "P", "P", "P", "P", "P", "Ge", "Ge", "Ge", "Ge", "Si", "Si", "Si", "Si", "Ge", "Ge", "Ge", "Ge", "Si", "Si", "Si", "Si", "Ge", "Ge", "Ge", "Ge", "Si", "Si", "Si", "Si", "Ge", "Ge", "Ge", "Ge", "Si", "Si", "Si", "Si", "Ge", "Ge", "Ge", "Ge", "Si", "Si", "Si", "Si", "Ge", "Ge", "Ge", "Ge", "Si", "Si", "Si", "Si", "Ge", "Ge", "Ge", "Ge", "Si", "Si", "Si", "Si", "Ge", "Ge", "Ge", "Ge", "Si", "Si", "Si", "Si", "Ge", "Ge", "Ge", "Ge", "Si", "Si", "Si", "Si", "Ge", "Ge", "Ge", "Ge", "Si", "Si", "Si", "Si", "P", "P", "P", "P", "P", "P", "In", "In", "In", "In", "P", "P", "P", "P", "P", "P", "In", "In", "P", "P", "P", "P", "P", "P", "P", "P", "P", "P", "P", "P", "In", "In"], "cartesian_positions_angstrom": [[1.698, 7.049, -18.706], [5.618, 3.128, -18.706], [2.193, 3.113, -18.705], [6.114, 7.034, -18.705], [-0.005, 5.644, -18.544], [3.916, 1.722, -18.543], [3.898, 5.457, -18.289], [7.818, 1.536, -18.288], [-0.03, 5.301, -15.978], [3.891, 1.38, -15.977], [3.87, 5.31, -15.637], [7.79, 1.389, -15.636], [2.224, 3.837, -15.399], [6.144, 7.757, -15.398], [5.576, 3.923, -15.299], [1.656, 7.843, -15.298], [2.001, 3.27, -13.103], [5.922, 7.19, -13.102], [5.854, 4.588, -13.058], [1.933, 0.668, -13.057], [0.015, 3.921, -11.859], [3.936, 7.841, -11.859], [3.916, 3.934, -11.784], [7.837, 7.854, -11.783], [4.014, 1.95, -10.418], [0.093, 5.87, -10.418], [7.753, 1.984, -10.409], [3.832, 5.904, -10.409], [1.964, 1.961, -9.096], [5.884, 5.882, -9.096], [1.96, 5.89, -8.948], [5.88, 1.969, -8.948], [5.888, 7.812, -7.636], [1.967, 3.892, -7.637], [5.877, 3.958, -7.63], [1.956, 0.038, -7.63], [3.92, 3.922, -6.24], [3.923, 0.001, -6.246], [0.002, 3.921, -6.246], [-0.0, 0.001, -6.24], [3.921, 5.881, -4.852], [3.921, 1.96, -4.852], [0.0, 5.881, -4.852], [0.0, 1.96, -4.852], [5.881, 1.96, -3.465], [5.881, 5.881, -3.465], [1.96, 1.96, -3.465], [1.96, 5.881, -3.465], [5.881, 3.921, -2.079], [5.881, 0.0, -2.079], [1.96, 3.921, -2.079], [1.96, 0.0, -2.079], [0.0, 0.0, -0.693], [0.0, 3.921, -0.693], [3.921, 0.0, -0.693], [3.921, 3.921, -0.693], [0.0, 1.96, 0.693], [0.0, 5.881, 0.693], [3.921, 1.96, 0.693], [3.921, 5.881, 0.693], [1.96, 5.881, 2.079], [1.96, 1.96, 2.079], [5.881, 5.881, 2.079], [5.881, 1.96, 2.079], [1.96, 0.0, 3.465], [1.96, 3.921, 3.465], [5.881, 0.0, 3.465], [5.881, 3.921, 3.465], [3.921, 3.921, 4.852], [3.921, 0.0, 4.852], [7.841, 3.921, 4.852], [7.841, 0.0, 4.852], [3.922, 5.88, 6.245], [3.92, 1.959, 6.238], [7.84, 5.879, 6.238], [7.843, 1.96, 6.245], [1.956, 5.839, 7.627], [5.876, 1.919, 7.627], [5.887, 5.911, 7.634], [1.966, 1.991, 7.634], [1.958, 7.831, 8.933], [5.879, 3.91, 8.934], [1.962, 3.918, 9.101], [5.882, 7.839, 9.101], [3.821, 7.815, 10.402], [7.742, 3.895, 10.402], [4.021, 3.929, 10.411], [0.1, 0.008, 10.411], [-0.008, 5.866, 11.77], [3.912, 1.945, 11.769], [3.93, 5.877, 11.853], [0.009, 1.956, 11.852], [1.924, 5.154, 13.031], [5.844, 1.233, 13.03], [5.918, 6.585, 13.074], [1.998, 2.665, 13.073], [1.683, 5.876, 15.172], [5.603, 1.955, 15.17], [2.237, 2.066, 15.28], [6.158, 5.986, 15.282], [7.804, 4.503, 15.524], [3.883, 0.583, 15.523], [-0.006, 0.605, 15.88], [3.914, 4.525, 15.881], [3.914, 0.437, 18.181], [-0.007, 4.358, 18.182], [3.934, 4.165, 18.435], [0.013, 0.245, 18.434], [6.128, 6.699, 18.589], [2.207, 2.778, 18.589], [1.716, 6.681, 18.591], [5.637, 2.76, 18.59], [3.926, 5.005, 21.18], [0.006, 1.084, 21.179], [3.921, 1.184, 20.997], [0.0, 5.105, 20.998], [2.228, 2.606, 20.786], [6.148, 6.526, 20.787], [5.624, 2.595, 20.781], [1.703, 6.516, 20.782], [2.228, 3.265, 24.02], [6.148, 7.186, 24.02], [5.623, 3.274, 24.025], [1.702, 7.195, 24.025], [3.921, 4.686, 23.81], [0.0, 0.766, 23.809], [3.926, 0.867, 23.633], [0.005, 4.788, 23.634]]}}], "notes_on_the_results": {"notes": ["at hole barriers under 0.13 eV the Fermi level is inside r²SCAN's own valence band, whose holes may hold the barrier up"]}, "run_times": ["structure search with the learned potential PET-MAD (128 atoms): 326 s on 16 vCPUs (Intel Xeon).", "r²SCAN relaxation in our DFT code (128 atoms): 109 s on 16 vCPUs (Intel Xeon).", "r²SCAN single point in our DFT code (128 atoms): 421 s on 16 vCPUs (AMD EPYC)."]}